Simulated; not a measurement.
{"series": "ZrO2 with n Ce on cation sites, in a cell of 32 formula units, as a (001) film at +2% strain", "what_changes": "the number n", "about": "These values are gathered from the members' own records, and the series may have further members that aren't given here. A pair of members is compared in the methods that have both. The methods disagree on it if two put it in opposite orders, each by more than any stated margin, and it's otherwise too close to tell if one is within that margin. Signs are counted likewise. A percentage is null where the mean size is within the margin. Agreement between methods doesn't show that they're right.", "quantities": [{"quantity": "the monoclinic (P2₁/c) phase's energy over that of the polar phase in the film's named orientation, in meV per formula unit", "methods_and_checks": ["DFT, from structures that the learned potential PET-MAD proposed. Each semilocal functional has its own relaxations, and any other method is a single point on those of r²SCAN+rVV10. A film is a bulk cell, strained from its own composition's stress-free polar phase. This phase takes its lowest orientation on that plane in r²SCAN+rVV10, while the polar one that it's set against isn't turned. The other methods mostly keep that orientation, which needn't be their lowest. The nearest checks against measurements follow, for r²SCAN+rVV10. The tetragonal phase's energy over the monoclinic's at 0 K, against the heats of that change in hot HfO2 and ZrO2: 28% too high on 2 values (mark 30%); the change is 98% off. This missed our marks. Whether the dopants with which one lab found a high remanent polarisation (Y, La, Sr, Ba, Nd, Sm and Er) favour polar over monoclinic HfO2, at 6.25%, more than those with a low one (Al, Ga, In, Mg, Co and Ni): 42 of 42 pairs go the right way. This met our marks. The order within either group wasn't tested. Which way HfO2's phases move with more Y, Sr, Ba, Mg or Ce, against experiment: 5 of 6 go the right way. This met our marks. The wrong one is Mg's."], "members": [{"member": "n = 0 (Zr32O64)", "r²SCAN+rVV10": -64.8, "r²SCAN": -81.5, "PBEsol": -83.5, "LDA": -71.6, "HSE06": -100.4, "RPA@r²SCAN": -81.3}, {"member": "n = 2 (Zr30Ce2O64)", "r²SCAN+rVV10": -51.5, "r²SCAN": -68.2, "PBEsol": -70.5, "LDA": -57.8, "HSE06": -88.7}, {"member": "n = 4 (Zr28Ce4O64)", "r²SCAN+rVV10": -40.9, "r²SCAN": -57.1, "PBEsol": -59.5, "LDA": -45.8, "HSE06": -77.7}], "agreement": {"margin": 2.0, "all methods": {"on_each_member's_sign": {"agree": 3, "disagree": 0}, "on_each_pair's_order": {"agree": 3, "disagree": 0}}, "r²SCAN against r²SCAN+rVV10": {"on_each_member's_sign": {"agree": 3, "disagree": 0}, "on_each_pair's_order": {"agree": 3, "disagree": 0}, "mean_difference": -16.5, "mean_absolute_difference_as_percent_of_the_mean_size": 31.6, "mean_absolute_difference_in_changes_between_members_as_percent_of_their_mean_size": 2.1}, "PBEsol against r²SCAN+rVV10": {"on_each_member's_sign": {"agree": 3, "disagree": 0}, "on_each_pair's_order": {"agree": 3, "disagree": 0}, "mean_difference": -18.8, "mean_absolute_difference_as_percent_of_the_mean_size": 35.8, "mean_absolute_difference_in_changes_between_members_as_percent_of_their_mean_size": 1.7}, "LDA against r²SCAN+rVV10": {"on_each_member's_sign": {"agree": 3, "disagree": 0}, "on_each_pair's_order": {"agree": 3, "disagree": 0}, "mean_difference": -6.0, "mean_absolute_difference_as_percent_of_the_mean_size": 11.5, "mean_absolute_difference_in_changes_between_members_as_percent_of_their_mean_size": 7.9}, "HSE06 against r²SCAN+rVV10": {"on_each_member's_sign": {"agree": 3, "disagree": 0}, "on_each_pair's_order": {"agree": 3, "disagree": 0}, "mean_difference": -36.5, "mean_absolute_difference_as_percent_of_the_mean_size": 69.7, "mean_absolute_difference_in_changes_between_members_as_percent_of_their_mean_size": 6.7}}}, {"quantity": "the tetragonal (P4₂/nmc) phase's energy over that of the polar phase in the film's named orientation, in meV per formula unit", "methods_and_checks": ["DFT, from structures that the learned potential PET-MAD proposed. Each semilocal functional has its own relaxations, and any other method is a single point on those of r²SCAN+rVV10. A film is a bulk cell, strained from its own composition's stress-free polar phase. This phase takes its lowest orientation on that plane in r²SCAN+rVV10, while the polar one that it's set against isn't turned. The other methods mostly keep that orientation, which needn't be their lowest. The nearest checks against measurements follow, for r²SCAN+rVV10. The tetragonal phase's energy over the monoclinic's at 0 K, against the heats of that change in hot HfO2 and ZrO2: 28% too high on 2 values (mark 30%); the change is 98% off. This missed our marks. Whether the dopants with which one lab found a high remanent polarisation (Y, La, Sr, Ba, Nd, Sm and Er) favour polar over monoclinic HfO2, at 6.25%, more than those with a low one (Al, Ga, In, Mg, Co and Ni): 42 of 42 pairs go the right way. This met our marks. The order within either group wasn't tested. Which way HfO2's phases move with more Y, Sr, Ba, Mg or Ce, against experiment: 5 of 6 go the right way. This met our marks. The wrong one is Mg's."], "members": [{"member": "n = 0 (Zr32O64)", "note": "Its own record lists a doubt. The cell that is listed as tetragonal is so only on average. It has distorted with the cell's own period, and only 0% of the Hf and Zr that could have eight bonds keep them. An undistorted tetragonal phase would lie higher. In PBEsol, the tetragonal phase distorted past our own limits for counting it as that phase. The single point of the tetragonal phase gave no value in RPA.", "r²SCAN+rVV10": -13.9, "r²SCAN": -30.3, "LDA": -19.2, "HSE06": -47.5}, {"member": "n = 2 (Zr30Ce2O64)", "note": "Its own record lists a doubt. The cell that is listed as tetragonal is so only on average. It has distorted with the cell's own period, and only 0% of the Hf and Zr that could have eight bonds keep them. An undistorted tetragonal phase would lie higher.", "r²SCAN+rVV10": -7.5, "r²SCAN": -22.5, "PBEsol": -27.0, "LDA": -12.3, "HSE06": -39.2}, {"member": "n = 4 (Zr28Ce4O64)", "note": "Its own record lists a doubt. The cell that is listed as tetragonal is so only on average. It has distorted with the cell's own period, and only 0% of the Hf and Zr that could have eight bonds keep them. An undistorted tetragonal phase would lie higher.", "r²SCAN+rVV10": -2.7, "r²SCAN": -16.5, "PBEsol": -21.0, "LDA": -6.8, "HSE06": -32.8}], "agreement": {"margin": 2.0, "all methods": {"on_each_member's_sign": {"agree": 3, "disagree": 0}, "on_each_pair's_order": {"agree": 3, "disagree": 0}}, "r²SCAN against r²SCAN+rVV10": {"on_each_member's_sign": {"agree": 3, "disagree": 0}, "on_each_pair's_order": {"agree": 3, "disagree": 0}, "mean_difference": -15.1, "mean_absolute_difference_as_percent_of_the_mean_size": 187.6, "mean_absolute_difference_in_changes_between_members_as_percent_of_their_mean_size": 23.2}, "LDA against r²SCAN+rVV10": {"on_each_member's_sign": {"agree": 3, "disagree": 0}, "on_each_pair's_order": {"agree": 3, "disagree": 0}, "mean_difference": -4.73, "mean_absolute_difference_as_percent_of_the_mean_size": 58.9, "mean_absolute_difference_in_changes_between_members_as_percent_of_their_mean_size": 10.7}, "HSE06 against r²SCAN+rVV10": {"on_each_member's_sign": {"agree": 3, "disagree": 0}, "on_each_pair's_order": {"agree": 3, "disagree": 0}, "mean_difference": -31.8, "mean_absolute_difference_as_percent_of_the_mean_size": 395.9, "mean_absolute_difference_in_changes_between_members_as_percent_of_their_mean_size": 31.3}, "PBEsol against r²SCAN+rVV10": {"on_each_member's_sign": {"agree": 2, "disagree": 0}, "on_each_pair's_order": {"agree": 1, "disagree": 0}, "mean_difference": -18.9, "mean_absolute_difference_as_percent_of_the_mean_size": 370.6, "mean_absolute_difference_in_changes_between_members_as_percent_of_their_mean_size": 25.0}}}, {"quantity": "the best-oriented polar phase's energy over that of the polar phase in the film's named orientation, in meV per formula unit", "methods_and_checks": ["DFT, from structures that the learned potential PET-MAD proposed. Each semilocal functional has its own relaxations, and any other method is a single point on those of r²SCAN+rVV10. A film is a bulk cell, strained from its own composition's stress-free polar phase. This phase takes its lowest orientation on that plane in r²SCAN+rVV10, while the polar one that it's set against isn't turned. The other methods mostly keep that orientation, which needn't be their lowest. The nearest checks against measurements follow, for r²SCAN+rVV10. The tetragonal phase's energy over the monoclinic's at 0 K, against the heats of that change in hot HfO2 and ZrO2: 28% too high on 2 values (mark 30%); the change is 98% off. This missed our marks. Whether the dopants with which one lab found a high remanent polarisation (Y, La, Sr, Ba, Nd, Sm and Er) favour polar over monoclinic HfO2, at 6.25%, more than those with a low one (Al, Ga, In, Mg, Co and Ni): 42 of 42 pairs go the right way. This met our marks. The order within either group wasn't tested. Which way HfO2's phases move with more Y, Sr, Ba, Mg or Ce, against experiment: 5 of 6 go the right way. This met our marks. The wrong one is Mg's."], "members": [{"member": "n = 0 (Zr32O64)", "r²SCAN+rVV10": -11.3, "r²SCAN": -11.4, "PBEsol": -10.3, "LDA": -9.6, "HSE06": -12.4, "RPA@r²SCAN": -14.8}, {"member": "n = 2 (Zr30Ce2O64)", "r²SCAN+rVV10": -11.2, "r²SCAN": -11.3, "PBEsol": -10.2, "LDA": -9.6, "HSE06": -12.4}, {"member": "n = 4 (Zr28Ce4O64)", "r²SCAN+rVV10": -11.9, "r²SCAN": -12.0, "PBEsol": -11.1, "LDA": -10.8, "HSE06": -13.1}], "agreement": {"margin": 2.0, "all methods": {"on_each_member's_sign": {"agree": 3, "disagree": 0}, "on_each_pair's_order": {"agree": 0, "disagree": 0, "too_close_to_tell": 3}}, "r²SCAN against r²SCAN+rVV10": {"on_each_member's_sign": {"agree": 3, "disagree": 0}, "on_each_pair's_order": {"agree": 0, "disagree": 0, "too_close_to_tell": 3}, "mean_difference": -0.1, "mean_absolute_difference_as_percent_of_the_mean_size": 0.9, "mean_absolute_difference_in_changes_between_members_as_percent_of_their_mean_size": null}, "PBEsol against r²SCAN+rVV10": {"on_each_member's_sign": {"agree": 3, "disagree": 0}, "on_each_pair's_order": {"agree": 0, "disagree": 0, "too_close_to_tell": 3}, "mean_difference": 0.933, "mean_absolute_difference_as_percent_of_the_mean_size": 8.1, "mean_absolute_difference_in_changes_between_members_as_percent_of_their_mean_size": null}, "LDA against r²SCAN+rVV10": {"on_each_member's_sign": {"agree": 3, "disagree": 0}, "on_each_pair's_order": {"agree": 0, "disagree": 0, "too_close_to_tell": 3}, "mean_difference": 1.47, "mean_absolute_difference_as_percent_of_the_mean_size": 12.8, "mean_absolute_difference_in_changes_between_members_as_percent_of_their_mean_size": null}, "HSE06 against r²SCAN+rVV10": {"on_each_member's_sign": {"agree": 3, "disagree": 0}, "on_each_pair's_order": {"agree": 0, "disagree": 0, "too_close_to_tell": 3}, "mean_difference": -1.17, "mean_absolute_difference_as_percent_of_the_mean_size": 10.2, "mean_absolute_difference_in_changes_between_members_as_percent_of_their_mean_size": null}}}, {"quantity": "the polar phase's gap, in eV", "methods_and_checks": ["DFT, from structures that the learned potential PET-MAD proposed. Each semilocal functional has its own relaxations, and any other method is a single point on those of r²SCAN+rVV10. A film is a bulk cell, strained from its own composition's stress-free polar phase. The gap counts a defect's level. The nearest checks against measurements follow. The HSE06 gap, against a film of Hf0.5Zr0.5O2: 6% too high on 1 value (mark 10%). This met our marks."], "members": [{"member": "n = 0 (Zr32O64)", "r²SCAN+rVV10": 4.4, "r²SCAN": 4.44, "PBEsol": 3.88, "LDA": 3.87, "HSE06": 5.52, "G₀W₀@r²SCAN": 5.74}, {"member": "n = 2 (Zr30Ce2O64)", "r²SCAN+rVV10": 2.27, "r²SCAN": 2.24, "PBEsol": 2.01, "LDA": 2.06, "HSE06": 3.85}, {"member": "n = 4 (Zr28Ce4O64)", "r²SCAN+rVV10": 2.21, "r²SCAN": 2.19, "PBEsol": 1.94, "LDA": 1.99, "HSE06": 3.74}], "agreement": {"margin": 0.03, "all methods": {"on_each_member's_sign": {"agree": 3, "disagree": 0}, "on_each_pair's_order": {"agree": 3, "disagree": 0}}, "r²SCAN against r²SCAN+rVV10": {"on_each_member's_sign": {"agree": 3, "disagree": 0}, "on_each_pair's_order": {"agree": 3, "disagree": 0}, "mean_difference": -0.00333, "mean_absolute_difference_as_percent_of_the_mean_size": 1.0, "mean_absolute_difference_in_changes_between_members_as_percent_of_their_mean_size": 3.2}, "PBEsol against r²SCAN+rVV10": {"on_each_member's_sign": {"agree": 3, "disagree": 0}, "on_each_pair's_order": {"agree": 3, "disagree": 0}, "mean_difference": -0.35, "mean_absolute_difference_as_percent_of_the_mean_size": 11.8, "mean_absolute_difference_in_changes_between_members_as_percent_of_their_mean_size": 11.9}, "LDA against r²SCAN+rVV10": {"on_each_member's_sign": {"agree": 3, "disagree": 0}, "on_each_pair's_order": {"agree": 3, "disagree": 0}, "mean_difference": -0.32, "mean_absolute_difference_as_percent_of_the_mean_size": 10.8, "mean_absolute_difference_in_changes_between_members_as_percent_of_their_mean_size": 14.6}, "HSE06 against r²SCAN+rVV10": {"on_each_member's_sign": {"agree": 3, "disagree": 0}, "on_each_pair's_order": {"agree": 3, "disagree": 0}, "mean_difference": 1.41, "mean_absolute_difference_as_percent_of_the_mean_size": 47.6, "mean_absolute_difference_in_changes_between_members_as_percent_of_their_mean_size": 21.0}}}, {"quantity": "the barrier to uniform reversal by the tetragonal structure, in meV per formula unit", "methods_and_checks": ["DFT, from structures that the learned potential PET-MAD proposed. Each semilocal functional has its own relaxations, and any other method is a single point on those of r²SCAN+rVV10. A film is a bulk cell, strained from its own composition's stress-free polar phase. A barrier is its top over the starting state, so it leaves out the larger climb from any lower structure on the way. Barriers have no measured values. The nearest checks against measurements follow, for r²SCAN+rVV10. The steepest slope of a uniform reversal's energy against its polarisation, on the route where it's least, against the coercive fields along c of (111) HfO2 films with Ce, Y or Zr: 7.7 times as large on 5 values (mark 50%). This missed our marks. Films switch by nuclei and moving walls."], "members": [{"member": "n = 0 (Zr32O64)", "note": "Its own record lists a doubt. In r²SCAN the band by the tetragonal structure falls into another phase, and has its top between two forms of that, so its top (31.4 meV per formula unit) isn't counted as this route's barrier. In PBEsol the band by the tetragonal structure falls into another phase, and has its top between two forms of that, so its top (40.5 meV per formula unit) isn't counted as this route's barrier.", "r²SCAN+rVV10": 40.3, "LDA": 45.2, "HSE06": 41.1, "RPA@r²SCAN": 47.7}, {"member": "n = 2 (Zr30Ce2O64)", "note": "Its own record lists a doubt. In r²SCAN the band by the tetragonal structure falls into another phase, and has its top between two forms of that, so its top (21.2 meV per formula unit) isn't counted as this route's barrier. In LDA the band by the tetragonal structure settled on another way than in r²SCAN+rVV10, so its top (35.7 meV per formula unit) isn't counted as this route's barrier.", "r²SCAN+rVV10": 33.5, "PBEsol": 34.8, "HSE06": 33.8}, {"member": "n = 4 (Zr28Ce4O64)", "note": "No value, for a reason that its own record gives."}], "agreement": {"margin": 2.0, "all methods": {"on_each_member's_sign": {"agree": 2, "disagree": 0}, "on_each_pair's_order": {"agree": 1, "disagree": 0}}, "HSE06 against r²SCAN+rVV10": {"on_each_member's_sign": {"agree": 2, "disagree": 0}, "on_each_pair's_order": {"agree": 1, "disagree": 0}, "mean_difference": 0.55, "mean_absolute_difference_as_percent_of_the_mean_size": 1.5, "mean_absolute_difference_in_changes_between_members_as_percent_of_their_mean_size": 7.4}}}, {"quantity": "the barrier to uniform reversal across the cation planes, in meV per formula unit", "methods_and_checks": ["DFT, from structures that the learned potential PET-MAD proposed. Each semilocal functional has its own relaxations, and any other method is a single point on those of r²SCAN+rVV10. A film is a bulk cell, strained from its own composition's stress-free polar phase. A barrier is its top over the starting state, so it leaves out the larger climb from any lower structure on the way. Barriers have no measured values. The nearest checks against measurements follow, for r²SCAN+rVV10. The steepest slope of a uniform reversal's energy against its polarisation, on the route where it's least, against the coercive fields along c of (111) HfO2 films with Ce, Y or Zr: 7.7 times as large on 5 values (mark 50%). This missed our marks. Films switch by nuclei and moving walls."], "members": [{"member": "n = 0 (Zr32O64)", "r²SCAN+rVV10": 137.0, "r²SCAN": 157.2, "PBEsol": 140.4, "LDA": 126.2, "HSE06": 180.5, "RPA@r²SCAN": 146.0}, {"member": "n = 2 (Zr30Ce2O64)", "r²SCAN+rVV10": 137.6, "r²SCAN": 157.5, "PBEsol": 140.9, "LDA": 127.7, "HSE06": 181.2}, {"member": "n = 4 (Zr28Ce4O64)", "r²SCAN+rVV10": 137.1, "r²SCAN": 156.9, "PBEsol": 140.8, "LDA": 128.8, "HSE06": 181.2}], "agreement": {"margin": 2.0, "all methods": {"on_each_member's_sign": {"agree": 3, "disagree": 0}, "on_each_pair's_order": {"agree": 0, "disagree": 0, "too_close_to_tell": 3}}, "r²SCAN against r²SCAN+rVV10": {"on_each_member's_sign": {"agree": 3, "disagree": 0}, "on_each_pair's_order": {"agree": 0, "disagree": 0, "too_close_to_tell": 3}, "mean_difference": 20.0, "mean_absolute_difference_as_percent_of_the_mean_size": 14.5, "mean_absolute_difference_in_changes_between_members_as_percent_of_their_mean_size": null}, "PBEsol against r²SCAN+rVV10": {"on_each_member's_sign": {"agree": 3, "disagree": 0}, "on_each_pair's_order": {"agree": 0, "disagree": 0, "too_close_to_tell": 3}, "mean_difference": 3.47, "mean_absolute_difference_as_percent_of_the_mean_size": 2.5, "mean_absolute_difference_in_changes_between_members_as_percent_of_their_mean_size": null}, "LDA against r²SCAN+rVV10": {"on_each_member's_sign": {"agree": 3, "disagree": 0}, "on_each_pair's_order": {"agree": 0, "disagree": 0, "too_close_to_tell": 3}, "mean_difference": -9.67, "mean_absolute_difference_as_percent_of_the_mean_size": 7.0, "mean_absolute_difference_in_changes_between_members_as_percent_of_their_mean_size": null}, "HSE06 against r²SCAN+rVV10": {"on_each_member's_sign": {"agree": 3, "disagree": 0}, "on_each_pair's_order": {"agree": 0, "disagree": 0, "too_close_to_tell": 3}, "mean_difference": 43.7, "mean_absolute_difference_as_percent_of_the_mean_size": 31.9, "mean_absolute_difference_in_changes_between_members_as_percent_of_their_mean_size": null}}}, {"quantity": "the barrier on the lowest free path found, in meV per formula unit", "methods_and_checks": ["DFT, from structures that the learned potential PET-MAD proposed. Each semilocal functional has its own relaxations, and any other method is a single point on those of r²SCAN+rVV10. A film is a bulk cell, strained from its own composition's stress-free polar phase. A barrier is its top over the starting state, so it leaves out the larger climb from any lower structure on the way. On a free path the rows of atoms needn't reverse in step, so its barrier depends on the cell's size. The main method is r²SCAN+rVV10. The other methods have only the saddle that is highest in the main one. Barriers have no measured values. The nearest checks against measurements follow, for r²SCAN+rVV10. The steepest slope of a uniform reversal's energy against its polarisation, on the route where it's least, against the coercive fields along c of (111) HfO2 films with Ce, Y or Zr: 7.7 times as large on 5 values (mark 50%). This missed our marks. Films switch by nuclei and moving walls."], "members": [{"member": "n = 0 (Zr32O64)", "note": "No value, for a reason that its own record gives."}, {"member": "n = 2 (Zr30Ce2O64)", "note": "Its own record lists a doubt. In PET-MAD the free path passes through a structure 50 meV per formula unit below both polar states. The barrier that is given counts from the start, and the climb out of that structure is larger. On the free path HSE06 has only a point at the r²SCAN+rVV10 top, and is much lower there. Its own top may lie elsewhere on that path and be higher.", "r²SCAN+rVV10": 16.4, "r²SCAN": 9.6, "PBEsol": 14.4, "LDA": 22.9, "HSE06": 3.7}, {"member": "n = 4 (Zr28Ce4O64)", "note": "Its own record lists a doubt. In PET-MAD the free path passes through a structure 45 meV per formula unit below both polar states. The barrier that is given counts from the start, and the climb out of that structure is larger. On the free path HSE06 has only a point at the r²SCAN+rVV10 top, and is much lower there. Its own top may lie elsewhere on that path and be higher.", "r²SCAN+rVV10": 13.9, "r²SCAN": 8.6, "PBEsol": 12.2, "LDA": 18.6, "HSE06": 3.6}], "agreement": {"margin": 2.0, "all methods": {"on_each_member's_sign": {"agree": 2, "disagree": 0}, "on_each_pair's_order": {"agree": 0, "disagree": 0, "too_close_to_tell": 1}}, "r²SCAN against r²SCAN+rVV10": {"on_each_member's_sign": {"agree": 2, "disagree": 0}, "on_each_pair's_order": {"agree": 0, "disagree": 0, "too_close_to_tell": 1}, "mean_difference": -6.05, "mean_absolute_difference_as_percent_of_the_mean_size": 39.9, "mean_absolute_difference_in_changes_between_members_as_percent_of_their_mean_size": 60.0}, "PBEsol against r²SCAN+rVV10": {"on_each_member's_sign": {"agree": 2, "disagree": 0}, "on_each_pair's_order": {"agree": 1, "disagree": 0}, "mean_difference": -1.85, "mean_absolute_difference_as_percent_of_the_mean_size": 12.2, "mean_absolute_difference_in_changes_between_members_as_percent_of_their_mean_size": 12.0}, "LDA against r²SCAN+rVV10": {"on_each_member's_sign": {"agree": 2, "disagree": 0}, "on_each_pair's_order": {"agree": 1, "disagree": 0}, "mean_difference": 5.6, "mean_absolute_difference_as_percent_of_the_mean_size": 37.0, "mean_absolute_difference_in_changes_between_members_as_percent_of_their_mean_size": 72.0}, "HSE06 against r²SCAN+rVV10": {"on_each_member's_sign": {"agree": 2, "disagree": 0}, "on_each_pair's_order": {"agree": 0, "disagree": 0, "too_close_to_tell": 1}, "mean_difference": -11.5, "mean_absolute_difference_as_percent_of_the_mean_size": 75.9, "mean_absolute_difference_in_changes_between_members_as_percent_of_their_mean_size": 96.0}}}, {"quantity": "the polarisation that reverses by the tetragonal structure, in μC/cm²", "methods_and_checks": ["DFT, from structures that the learned potential PET-MAD proposed. Each semilocal functional has its own relaxations, and any other method is a single point on those of r²SCAN+rVV10. A film is a bulk cell, strained from its own composition's stress-free polar phase. The nearest checks against measurements follow, for r²SCAN+rVV10. The polarisation by the tetragonal route, against spontaneous ones inferred from Y-doped HfO2 films: 12% off on 3 values (mark 20%). This met our marks. That polarisation, against √3 times the remanent one of (111) HfO2 films with Ce, Y or Zr: 2.1 times as large on 5 values (mark 20%); the changes are 46% off; 2 of 2 go the right way. This missed our marks. A remanent value counts only the part of a film that is polar and switches."], "members": [{"member": "n = 0 (Zr32O64)", "r²SCAN+rVV10": 45.5, "r²SCAN": 42.7, "PBEsol": 46.5, "LDA": 50.2}, {"member": "n = 2 (Zr30Ce2O64)", "r²SCAN+rVV10": 43.0, "r²SCAN": 40.0, "PBEsol": 43.9, "LDA": 47.5}, {"member": "n = 4 (Zr28Ce4O64)", "r²SCAN+rVV10": 40.3, "r²SCAN": 37.3, "PBEsol": 41.1, "LDA": 44.5}], "agreement": {"margin": 0.3, "all methods": {"on_each_member's_sign": {"agree": 3, "disagree": 0}, "on_each_pair's_order": {"agree": 3, "disagree": 0}}, "r²SCAN against r²SCAN+rVV10": {"on_each_member's_sign": {"agree": 3, "disagree": 0}, "on_each_pair's_order": {"agree": 3, "disagree": 0}, "mean_difference": -2.93, "mean_absolute_difference_as_percent_of_the_mean_size": 6.8, "mean_absolute_difference_in_changes_between_members_as_percent_of_their_mean_size": 3.8}, "PBEsol against r²SCAN+rVV10": {"on_each_member's_sign": {"agree": 3, "disagree": 0}, "on_each_pair's_order": {"agree": 3, "disagree": 0}, "mean_difference": 0.9, "mean_absolute_difference_as_percent_of_the_mean_size": 2.1, "mean_absolute_difference_in_changes_between_members_as_percent_of_their_mean_size": 3.8}, "LDA against r²SCAN+rVV10": {"on_each_member's_sign": {"agree": 3, "disagree": 0}, "on_each_pair's_order": {"agree": 3, "disagree": 0}, "mean_difference": 4.47, "mean_absolute_difference_as_percent_of_the_mean_size": 10.4, "mean_absolute_difference_in_changes_between_members_as_percent_of_their_mean_size": 9.6}}}, {"quantity": "the polarisation that reverses across the cation planes, in μC/cm²", "methods_and_checks": ["DFT, from structures that the learned potential PET-MAD proposed. Each semilocal functional has its own relaxations, and any other method is a single point on those of r²SCAN+rVV10. A film is a bulk cell, strained from its own composition's stress-free polar phase. The nearest checks against measurements follow, for r²SCAN+rVV10. The polarisation by the tetragonal route, against spontaneous ones inferred from Y-doped HfO2 films: 12% off on 3 values (mark 20%). This met our marks. That polarisation, against √3 times the remanent one of (111) HfO2 films with Ce, Y or Zr: 2.1 times as large on 5 values (mark 20%); the changes are 46% off; 2 of 2 go the right way. This missed our marks. A remanent value counts only the part of a film that is polar and switches."], "members": [{"member": "n = 0 (Zr32O64)", "r²SCAN+rVV10": 70.0, "r²SCAN": 72.2, "PBEsol": 69.5, "LDA": 67.5}, {"member": "n = 2 (Zr30Ce2O64)", "r²SCAN+rVV10": 71.6, "r²SCAN": 74.0, "PBEsol": 71.3, "LDA": 69.4}, {"member": "n = 4 (Zr28Ce4O64)", "r²SCAN+rVV10": 73.5, "r²SCAN": 76.0, "PBEsol": 73.3, "LDA": 71.7}], "agreement": {"margin": 0.3, "all methods": {"on_each_member's_sign": {"agree": 3, "disagree": 0}, "on_each_pair's_order": {"agree": 3, "disagree": 0}}, "r²SCAN against r²SCAN+rVV10": {"on_each_member's_sign": {"agree": 3, "disagree": 0}, "on_each_pair's_order": {"agree": 3, "disagree": 0}, "mean_difference": 2.37, "mean_absolute_difference_as_percent_of_the_mean_size": 3.3, "mean_absolute_difference_in_changes_between_members_as_percent_of_their_mean_size": 8.6}, "PBEsol against r²SCAN+rVV10": {"on_each_member's_sign": {"agree": 3, "disagree": 0}, "on_each_pair's_order": {"agree": 3, "disagree": 0}, "mean_difference": -0.333, "mean_absolute_difference_as_percent_of_the_mean_size": 0.5, "mean_absolute_difference_in_changes_between_members_as_percent_of_their_mean_size": 8.6}, "LDA against r²SCAN+rVV10": {"on_each_member's_sign": {"agree": 3, "disagree": 0}, "on_each_pair's_order": {"agree": 3, "disagree": 0}, "mean_difference": -2.17, "mean_absolute_difference_as_percent_of_the_mean_size": 3.0, "mean_absolute_difference_in_changes_between_members_as_percent_of_their_mean_size": 20.0}}}]}